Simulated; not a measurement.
{"formula": "Ba12Pd5Ag", "space_group": "C2/m", "property": "orbital make-up of the electronic states", "method": {"name": "r²SCAN+rVV10, with Löwdin's projections of the states", "program": "our DFT code", "known_error": "In our tests on 61 crystals, our DFT code and VASP agreed within 0.05 eV on a centre and 1 point on a share nine times in ten, but another choice of orbitals often changes a share by 10 to 60% of itself, and typically moves a centre by 0.1 eV, or by 0.3 for an early metal's d and 0.7 for a metal's p."}, "notes": ["Our DFT code projects the states on free atoms' orbitals, made orthogonal by Löwdin's method, and our own script averages over energy, so counts and shares are approximate.", "A shell's centre is the mean energy of the middle 80% of its filled states, over all its element's atoms, and its marks are the means around their 10% and 90% points. Its count includes its share of the bonds, so a formally empty shell has one too.", "Energies are from the Fermi level, and states are counted down to −12 eV, or −17 for Ba 5p. A shell may have gaps between its marks, so its centre is a mean and needn't be a level. Weight in a distant band can pull a mark far out, and the centre too.", "Densities of states are of both spins, and are converged to about 5%, except beside narrow peaks and in dips. Those at the Fermi level are averaged over about 0.1 eV, so beside a steep edge they take in its tail.", "The rest of the states lies in shells that aren't named, such as most elements' outer s, or in no orbital, as between the atoms. Most metals' empty p shells aren't projected on, so their neighbours' counts and shares take in part of that weight.", "The empty d shell of Ba is projected on for the shares, and not for the counts.", "The d shell of Ba is wide enough to take in part of the neighbours' states, so its weight at the Fermi level can be too high.", "These states are calculated without spin–orbit coupling, which would split Ba 5p."], "values": {"filled_shells": {"Ba 5p": {"electrons_per_atom": 6.0, "centre_eV": -14.38, "lower_mark_eV": -14.6, "upper_mark_eV": -14.2}, "Pd 4d": {"electrons_per_atom": 9.7, "centre_eV": -3.04, "lower_mark_eV": -3.3, "upper_mark_eV": -2.8}, "Ag 4d": {"electrons_per_atom": 9.9, "centre_eV": -5.38, "lower_mark_eV": -5.4, "upper_mark_eV": -5.3}}, "states_at_the_fermi_level_per_eV_per_atom": 0.6, "mean_states_per_eV_per_atom_in_ranges_from_the_fermi_level": {"−1.5 to 0 eV": 0.47, "−0.3 to 0 eV": 0.41, "0 to 0.3 eV": 0.86, "0 to 1.5 eV": 1.41}, "shares_at_the_fermi_level_percent": {"Ba 5d": 68, "Pd 4d": 1, "the rest": 31}, "states_at_the_fermi_level_per_eV_per_atom_of_its_element": {"Ba 5d": 0.61, "Pd 4d": 0.032, "Ag 4d": 0.011}}, "structure": {"cell": {"a": 7.968, "b": 13.81, "c": 15.253, "beta": 79.95}, "sites": [["Ba", "4i", 0.1118, 0, 0.6179], ["Ba", "4i", 0.2958, 0, 0.1134], ["Ba", "8j", 0.2046, 0.1665, 0.8865], ["Ba", "8j", 0.1347, 0.3257, 0.6179], ["Pd", "2a", 0, 0, 0], ["Pd", "4g", 0, 0.3332, 0], ["Pd", "4h", 0, 0.1666, 0.5], ["Ag", "2d", 0, 0.5, 0.5]], "relaxed_in": "r²SCAN+rVV10", "starting_structure": "a calculated one from the Alexandria database"}, "ground_state": {"method": "r²SCAN+rVV10", "program": "our DFT code", "energy_above_hull_meV_per_atom": 15, "magnetic_order": "none"}, "notes_on_the_results": {"notes": ["Within 1.5 eV of the Fermi level the density of states, per eV and atom and averaged over about 0.1 eV, is highest (2.04) at the upper end of that range. Within 1.5 eV of the Fermi level it is lowest (0.12) at −1.40 eV."]}, "run_times": {"this_property": ["Our DFT code, r²SCAN+rVV10 single point with density of states, 2 runs (18 atoms, 75 k-points, 500-point k-mesh for the density of states): 95 s to 1.9 min each on 16 vCPUs (AMD EPYC).", "Of these, the runs added for the analysis of the shells (methods run: r²SCAN+rVV10) used 25 vCPU-minutes.", "Of these, the runs added for the analysis of the Fermi level (methods run: r²SCAN+rVV10) used 30 vCPU-minutes.", "A calculation may also rest on runs that weren't added for it."]}}